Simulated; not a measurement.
{"material": "Pnma NiSi(111) on Pm-3m SrMg(100)", "family": "joints between two conductors", "design": {"substrate": "SrMg", "film": "NiSi", "fit": 1}, "method": "One abrupt interface between two stoichiometric slabs in vacuum, at 0 K, with the film strained to the substrate. Indices are on the axes of each space group's standard setting. Each crystal was relaxed beforehand in r²SCAN+rVV10 in VASP. The learned potential PET-MAD ranked its faces and endings, and with D3 chose the arrangement, and but for magnetic metals and some other magnets set the film's thinning and inner displacements and each slab's far face, which DFT holds as they are. r²SCAN+rVV10 in our DFT code (PAW, 480 eV, dipole correction) relaxed up to 6 Å on each side of the interface, and the same atoms of each slab alone, for up to three pairs of endings. The values are those of the pair with the highest work of separation less the cost of its two cuts, which is the potential's less what the bare slabs gain in DFT.", "check_against_measurements": {"summary": "The works were compared with published values for 30 pairs. The 6 pairs of solid elements, whose values rest on estimated surface energies, were 0.27 J/m² off (root mean square), but the 24 of a metal on a carbide, nitride or boride, mostly measured as liquid drops and then raised by 28% (the median by which the solid metals' calculated surface energies exceed their liquids' measured surface tensions), were 1.3 J/m² too high on average, and their differences hardly beat predicting none (1.15 against 1.26 J/m²). The work functions of 41 faces, nearly all of elements, were 0.31 eV off, and 0.11 eV too low on average. Works between other compounds, and the distance, are unchecked. About a fifth of the library was added after this comparison: most of its magnets, ordered alloys and semimetals, every crystal of over 24 atoms, and those with Pr, Nd or a noble gas.", "properties": {"work of separation": {"bar": "missed, with an error in a change of 1.18 J/m², against a bar of 0.45 and 1.44 for predicting no change", "least_change_taken_as_resolved": "1.45 J/m²"}, "contact potential": {"bar": "missed, with an error in a change of 0.41 eV, against a bar of 0.30 and 0.82 for predicting no change", "least_change_taken_as_resolved": "0.45 eV"}}}, "warnings": ["Nothing tests how far the two crystals would react in time, or whether this interface could be grown. Other faces, endings or oxygen contents can give very different values."], "caution": "Some of these results are doubtful; see the notes after them.", "substrate": {"formula": "SrMg", "space_group": "Pm-3m", "lattice_lengths_A": [4.179, 4.179, 4.179], "face": "(100)", "cells_in_the_ending": 1, "outer_planes_before_relaxing": "Mg, Sr at 2.1 Å", "on_the_relaxed_bare_face": "each element's outermost atom lies at a depth of 0.0 Å for Mg and 2.1 Å for Sr", "bare_work_function_eV": 3.28}, "film": {"formula": "NiSi", "space_group": "Pnma", "lattice_lengths_A": [5.109, 3.329, 5.567], "face": "(111)", "cells_in_the_ending": 1, "outer_planes_before_relaxing": "Ni₂, NiSi at 1.1 Å, NiSi₂ at 1.4 Å, Si at 1.8 Å", "on_the_relaxed_bare_face": "each element's outermost atom lies at a depth of 0.0 Å for Ni and 0.7 Å for Si", "note": "The lattice lengths are the unstrained crystal's, and the bare levels the strained film's.", "bare_work_function_eV": 4.51}, "fit": "4 cells of NiSi(111) on 9 of SrMg(100), with [1-10] along [010], in 157.2 Å² and 214 atoms; the film is strained by +3.8% and −0.3% in the plane and −0.7% along its normal", "values": {"work_of_separation_J_per_m2": 2.53, "shortest_distance_across_A": 2.42, "contact_potential_eV": 1.23}, "standard_errors": {}, "definitions": {"work_of_separation_J_per_m2": "The energy to part the interface into two relaxed slabs, with the film still strained.", "shortest_distance_across_A": "The shortest distance between an atom of the substrate and one of the film.", "contact_potential_eV": "The film's work function less the substrate's, on the bare faces that join."}, "search": ["the learned potential PET-MAD, with D3's dispersion, relaxed 48 placings of 6 pairs of endings, and has a work of separation of 2.63 J/m² for this one", "SrMg ends, before relaxing and in one cell of its face, in Mg, Sr at 2.1 Å", "NiSi ends, before relaxing and in one cell of its face, in Ni₂, NiSi at 1.1 Å, NiSi₂ at 1.4 Å, Si at 1.8 Å"], "other_endings": ["in the same DFT with NiSi ending in Ni, NiSi at 0.8 Å, NiSi₂ at 1.2 Å, Si at 1.5 Å (the cut goes through a plane of Ni₂, and leaves it partly filled, with Ni), which ranks 0.22 J/m² behind: contact potential +1.51 eV and work of separation 2.23 J/m², with a bare work function of 4.80 eV for NiSi and Ni–Mg nearest across (its joined cell's furthest atom, of Mg, moved 2.06 Å; less sure, for a rearranged joined cell, a rearranged bare slab and a slab that may have changed form)", "in the same DFT with NiSi ending in NiSi, NiSi₂ at 0.4 Å, Si at 0.8 Å, Ni₂ at 1.6 Å, which ranks 0.41 J/m² behind: contact potential +1.54 eV and work of separation 2.12 J/m², with a bare work function of 4.83 eV for NiSi and Ni–Mg nearest across (its joined cell's furthest atom, of Mg, moved 1.30 Å; less sure, for a rearranged joined cell, a rearranged bare slab and a slab that may have changed form)"], "bonding": "shortest distance across 2.42 Å (Ni–Mg, the film's atom first); contacts within 1.17 times their covalent radii and 0.7 Å of both atoms' shortest: Ni–Mg 17.2 per nm² at 2.42–3.10 Å, Si–Mg 9.5 per nm² at 2.57–2.93 Å, Ni–Sr 5.7 per nm² at 2.93–3.52 Å, Si–Sr 2.5 per nm² at 3.26–3.39 Å", "structure": {"cell_A": [[-12.537, 0.0, 0.0], [-4.179, -12.537, 0.0], [0.0, 0.0, 35.84]], "symbols": "Sr Mg Sr Mg Sr Mg Sr Mg Sr Mg Sr Mg Sr Mg Sr Mg Sr Mg Sr Mg Sr Mg Sr Mg Sr Mg Sr Mg Sr Mg Sr Mg Sr Mg Sr Mg Sr Mg Sr Mg Sr Mg Sr Mg Sr Mg Sr Mg Sr Mg Sr Mg Sr Mg Si Ni Si Si Ni Si Ni Ni Si Ni Si Si Ni Si Ni Ni Si Ni Si Si Ni Si Ni Ni Si Ni Si Si Ni Si Ni Ni Si Ni Si Si Ni Si Ni Ni Si Ni Si Si Ni Si Ni Ni Si Ni Si Si Ni Si Ni Ni Si Ni Si Si Ni Si Ni Ni Si Ni Si Si Ni Si Ni Ni Si Ni Si Si Ni Si Ni Ni Si Ni Si Si Ni Si Ni Ni Si Ni Si Si Ni Si Ni Ni Si Ni Si Si Ni Si Ni Ni Si Ni Si Si Ni Si Ni Ni Si Ni Si Si Ni Si Ni Ni Si Ni Si Si Ni Si Ni Ni Si Ni Si Si Ni Si Ni Ni Si Ni Si Si Ni Si Ni Ni Si Ni Si Si Ni Si Ni Ni Si Ni Si Si Ni Si Ni Ni", "substrate_atoms": 54, "positions_from_the_learned_potential_A": [[-12.54, -8.35, 6.82], [-10.45, -6.27, 8.89], [-12.54, -8.36, 10.95], [-9.41, -6.53, 13.63], [-12.49, -8.33, 14.39], [-10.42, -7.11, 16.56], [-12.54, -4.17, 6.82], [-10.45, -2.09, 8.89], [-12.54, -4.18, 10.95], [-10.45, -2.05, 12.9], [-12.28, -4.68, 14.18], [-12.65, -3.21, 16.92], [-8.36, -8.35, 6.82], [-6.27, -6.27, 8.89], [-8.36, -8.36, 10.95], [-6.28, -5.98, 13.34], [-8.07, -9.1, 15.7], [-7.12, -5.96, 16.48], [-8.36, -4.17, 6.82], [-6.27, -2.09, 8.89], [-8.36, -4.18, 10.95], [-6.48, -2.72, 13.59], [-9.41, -3.82, 15.96], [-6.43, -2.79, 16.83], [-12.54, -12.53, 6.82], [-10.45, -10.44, 8.89], [-8.36, -0.0, 10.95], [-10.27, -10.45, 13.17], [-8.36, -0.18, 15.11], [-11.31, -10.22, 16.78], [-4.18, -8.35, 6.82], [-2.09, -6.27, 8.89], [-4.18, -8.36, 10.95], [-2.4, -6.28, 13.04], [-4.07, -7.62, 15.75], [-13.64, -6.17, 16.7], [-4.18, -4.17, 6.82], [-2.09, -2.09, 8.89], [-4.18, -4.18, 10.95], [-1.76, -1.84, 13.46], [-3.58, -3.99, 15.76], [-2.01, -1.12, 16.6], [-8.36, -12.53, 6.82], [-6.27, -10.44, 8.89], [-4.18, -0.0, 10.95], [-5.91, -10.94, 13.58], [-4.76, -0.0, 15.62], [-5.35, -10.41, 16.77], [-4.18, -12.53, 6.82], [-14.63, -10.44, 8.89], [-0.0, -0.0, 10.95], [-15.01, -10.36, 13.33], [-11.74, -0.18, 15.64], [-14.39, -9.85, 16.59], [-7.66, -7.87, 29.02], [-9.34, -9.43, 28.87], [-5.7, -4.87, 28.85], [-5.32, -10.31, 28.84], [-8.01, -5.69, 28.59], [-3.68, -7.11, 28.47], [-5.9, -6.88, 27.75], [-6.95, -9.39, 27.45], [-9.3, -9.07, 26.68], [-4.81, -10.6, 26.51], [-7.63, -6.15, 26.36], [-5.08, -5.12, 26.33], [-3.72, -6.91, 26.12], [-5.51, -8.42, 25.98], [-7.81, -8.15, 25.22], [-8.89, -10.65, 24.97], [-4.93, -10.36, 24.25], [-4.64, -5.61, 24.05], [-9.54, -7.4, 23.89], [-6.99, -6.38, 23.85], [-5.62, -8.17, 23.69], [-7.42, -9.69, 23.5], [-9.72, -9.4, 22.78], [-8.71, -5.64, 22.52], [-4.75, -5.38, 21.78], [-6.56, -6.88, 21.59], [-5.2, -8.7, 21.4], [-8.88, -7.64, 21.36], [-7.54, -9.44, 21.2], [-7.22, -4.68, 21.06], [-5.44, -10.67, 20.21], [-4.38, -6.93, 20.03], [-6.75, -6.53, 19.32], [-8.55, -8.0, 19.04], [-7.17, -9.76, 18.81], [-4.48, -8.88, 18.89], [-7.31, -4.34, 18.8], [-9.18, -5.78, 18.52], [-5.16, -5.59, 18.0], [-6.18, -8.02, 17.76], [-5.57, -1.6, 29.02], [-7.25, -3.16, 28.87], [-7.79, -11.13, 28.85], [-3.23, -4.05, 28.84], [-10.1, -11.96, 28.59], [-1.59, -0.84, 28.47], [-3.81, -0.61, 27.75], [-4.86, -3.12, 27.45], [-7.21, -2.8, 26.68], [-2.72, -4.33, 26.51], [-9.72, -12.42, 26.36], [-7.17, -11.39, 26.33], [-1.63, -0.64, 26.12], [-3.42, -2.15, 25.98], [-5.72, -1.88, 25.22], [-6.8, -4.38, 24.97], [-2.84, -4.09, 24.25], [-6.73, -11.88, 24.05], [-7.45, -1.13, 23.89], [-4.9, -0.11, 23.85], [-3.53, -1.91, 23.69], [-5.33, -3.42, 23.5], [-7.64, -3.13, 22.78], [-10.81, -11.9, 22.52], [-6.85, -11.63, 21.76], [-4.47, -0.6, 21.59], [-3.1, -2.42, 21.43], [-6.8, -1.38, 21.42], [-5.42, -3.18, 21.23], [-9.35, -10.93, 21.05], [-3.28, -4.43, 20.32], [-2.29, -0.7, 20.06], [-4.62, -0.18, 19.33], [-6.33, -1.78, 19.21], [-4.94, -3.59, 18.92], [-2.4, -2.69, 18.91], [-9.39, -10.59, 18.77], [-11.19, -12.27, 18.44], [-7.15, -11.84, 18.07], [-4.12, -1.76, 17.87], [-13.92, -7.87, 29.02], [-15.61, -9.43, 28.87], [-11.97, -4.87, 28.85], [-11.59, -10.31, 28.84], [-14.28, -5.69, 28.59], [-9.95, -7.11, 28.47], [-12.17, -6.88, 27.75], [-13.22, -9.39, 27.45], [-3.03, -9.07, 26.68], [-11.07, -10.6, 26.51], [-13.9, -6.15, 26.36], [-11.35, -5.12, 26.33], [-9.99, -6.91, 26.12], [-11.78, -8.42, 25.98], [-14.08, -8.15, 25.22], [-15.16, -10.65, 24.97], [-11.2, -10.36, 24.25], [-10.91, -5.61, 24.05], [-3.28, -7.4, 23.89], [-13.25, -6.38, 23.85], [-11.89, -8.17, 23.69], [-13.69, -9.69, 23.5], [-3.46, -9.4, 22.77], [-2.45, -5.65, 22.53], [-11.01, -5.33, 21.79], [-12.81, -6.87, 21.61], [-11.45, -8.67, 21.42], [-2.63, -7.63, 21.34], [-13.8, -9.42, 21.23], [-13.51, -4.69, 21.09], [-11.63, -10.67, 20.27], [-10.61, -6.84, 20.07], [-12.95, -6.63, 19.35], [-14.78, -8.1, 19.05], [-13.35, -9.87, 18.97], [-10.76, -8.82, 18.96], [-13.64, -4.47, 18.87], [-2.98, -5.89, 18.49], [-11.48, -5.48, 18.02], [-12.51, -8.15, 17.68], [-11.83, -1.6, 29.02], [-13.52, -3.16, 28.87], [-14.06, -11.13, 28.85], [-9.5, -4.05, 28.84], [-16.37, -11.96, 28.59], [-7.86, -0.84, 28.47], [-10.08, -0.61, 27.75], [-11.13, -3.12, 27.45], [-0.94, -2.8, 26.68], [-8.98, -4.33, 26.51], [-15.99, -12.42, 26.36], [-13.44, -11.39, 26.33], [-7.9, -0.64, 26.12], [-9.69, -2.15, 25.98], [-11.99, -1.88, 25.22], [-13.07, -4.38, 24.97], [-9.11, -4.09, 24.25], [-13.0, -11.88, 24.05], [-1.19, -1.13, 23.89], [-11.16, -0.11, 23.85], [-9.8, -1.91, 23.69], [-11.6, -3.42, 23.5], [-1.36, -3.13, 22.8], [-4.54, -11.9, 22.5], [-13.11, -11.6, 21.77], [-10.74, -0.57, 21.58], [-9.35, -2.34, 21.42], [-0.55, -1.38, 21.4], [-11.7, -3.16, 21.23], [-15.65, -10.91, 21.01], [-9.49, -4.35, 20.36], [-8.49, -0.61, 20.07], [-10.84, -0.25, 19.31], [-12.65, -1.83, 19.15], [-11.11, -3.52, 18.98], [-8.62, -2.54, 18.85], [-15.71, -10.67, 18.72], [-4.92, -12.27, 18.58], [-13.41, -11.89, 17.96], [-10.37, -1.75, 17.75]], "relaxed_positions_A": [[-12.54, -8.35, 6.82], [-10.45, -6.27, 8.89], [-12.54, -8.36, 10.95], [-9.38, -6.55, 13.63], [-12.52, -8.33, 14.38], [-10.46, -7.07, 16.53], [-12.54, -4.17, 6.82], [-10.45, -2.09, 8.89], [-12.54, -4.18, 10.95], [-10.5, -2.03, 12.9], [-12.27, -4.71, 14.2], [-12.63, -3.21, 16.93], [-8.36, -8.35, 6.82], [-6.27, -6.27, 8.89], [-8.36, -8.36, 10.95], [-6.24, -6.0, 13.33], [-8.09, -9.08, 15.76], [-7.06, -5.94, 16.48], [-8.36, -4.17, 6.82], [-6.27, -2.09, 8.89], [-8.36, -4.18, 10.95], [-6.45, -2.74, 13.6], [-9.4, -3.81, 15.93], [-6.43, -2.77, 16.85], [-12.54, -12.53, 6.82], [-10.45, -10.44, 8.89], [-8.36, -0.0, 10.95], [-10.27, -10.45, 13.16], [-8.36, -0.16, 15.07], [-11.29, -10.22, 16.78], [-4.18, -8.35, 6.82], [-2.09, -6.27, 8.89], [-4.18, -8.36, 10.95], [-2.43, -6.27, 13.04], [-4.03, -7.66, 15.75], [-13.63, -6.17, 16.73], [-4.18, -4.17, 6.82], [-2.09, -2.09, 8.89], [-4.18, -4.18, 10.95], [-1.73, -1.83, 13.48], [-3.59, -4.02, 15.74], [-2.03, -1.17, 16.67], [-8.36, -12.53, 6.82], [-6.27, -10.44, 8.89], [-4.18, -0.0, 10.95], [-5.91, -10.87, 13.56], [-4.74, -0.0, 15.62], [-5.38, -10.4, 16.8], [-4.18, -12.53, 6.82], [-14.63, -10.44, 8.89], [-0.0, -0.0, 10.95], [-14.98, -10.4, 13.29], [-11.78, -0.17, 15.64], [-14.37, -9.92, 16.6], [-7.64, -7.87, 29.05], [-9.33, -9.42, 28.9], [-5.69, -4.86, 28.88], [-5.3, -10.31, 28.87], [-8.0, -5.69, 28.63], [-3.66, -7.1, 28.5], [-5.88, -6.88, 27.78], [-6.94, -9.39, 27.48], [-9.28, -9.06, 26.71], [-4.79, -10.6, 26.55], [-7.62, -6.14, 26.4], [-5.06, -5.12, 26.37], [-3.7, -6.9, 26.15], [-5.5, -8.42, 26.02], [-7.8, -8.14, 25.25], [-8.88, -10.64, 25.0], [-4.91, -10.35, 24.28], [-4.63, -5.61, 24.08], [-9.53, -7.4, 23.92], [-6.97, -6.37, 23.89], [-5.61, -8.17, 23.73], [-7.41, -9.69, 23.53], [-9.71, -9.39, 22.81], [-8.7, -5.63, 22.56], [-4.75, -5.37, 21.8], [-6.55, -6.87, 21.62], [-5.19, -8.69, 21.43], [-8.87, -7.62, 21.39], [-7.53, -9.43, 21.23], [-7.23, -4.66, 21.07], [-5.44, -10.67, 20.24], [-4.36, -6.94, 20.07], [-6.75, -6.51, 19.35], [-8.54, -7.99, 19.08], [-7.18, -9.77, 18.84], [-4.44, -8.87, 18.89], [-7.32, -4.34, 18.81], [-9.17, -5.8, 18.5], [-5.14, -5.62, 18.03], [-6.17, -8.02, 17.83], [-5.55, -1.6, 29.05], [-7.24, -3.15, 28.9], [-7.78, -11.13, 28.88], [-3.21, -4.04, 28.87], [-10.08, -11.96, 28.63], [-1.57, -0.83, 28.5], [-3.79, -0.61, 27.78], [-4.85, -3.12, 27.48], [-7.19, -2.79, 26.71], [-2.7, -4.33, 26.55], [-9.71, -12.41, 26.4], [-7.15, -11.38, 26.37], [-1.61, -0.63, 26.15], [-3.41, -2.15, 26.02], [-5.71, -1.87, 25.25], [-6.79, -4.38, 25.0], [-2.82, -4.09, 24.28], [-6.71, -11.87, 24.08], [-7.44, -1.13, 23.92], [-4.88, -0.11, 23.89], [-3.52, -1.9, 23.73], [-5.32, -3.42, 23.53], [-7.62, -3.13, 22.82], [-10.79, -11.9, 22.55], [-6.84, -11.63, 21.78], [-4.46, -0.6, 21.61], [-3.08, -2.41, 21.46], [-6.79, -1.37, 21.45], [-5.41, -3.17, 21.26], [-9.35, -10.92, 21.06], [-3.27, -4.43, 20.35], [-2.28, -0.7, 20.08], [-4.62, -0.17, 19.35], [-6.34, -1.77, 19.23], [-4.95, -3.62, 18.92], [-2.4, -2.72, 18.93], [-9.41, -10.59, 18.79], [-11.19, -12.26, 18.46], [-7.15, -11.86, 18.11], [-4.12, -1.77, 17.93], [-13.91, -7.87, 29.05], [-15.6, -9.42, 28.9], [-11.96, -4.86, 28.88], [-11.57, -10.31, 28.87], [-14.26, -5.69, 28.63], [-9.93, -7.1, 28.5], [-12.15, -6.88, 27.78], [-13.2, -9.39, 27.48], [-3.01, -9.06, 26.71], [-11.06, -10.6, 26.55], [-13.89, -6.14, 26.4], [-11.33, -5.12, 26.37], [-9.97, -6.9, 26.15], [-11.77, -8.42, 26.02], [-14.07, -8.14, 25.25], [-15.14, -10.64, 25.0], [-11.18, -10.35, 24.28], [-10.89, -5.61, 24.08], [-3.26, -7.4, 23.92], [-13.24, -6.37, 23.89], [-11.88, -8.17, 23.73], [-13.68, -9.69, 23.53], [-3.45, -9.39, 22.8], [-2.44, -5.65, 22.57], [-11.01, -5.33, 21.8], [-12.81, -6.87, 21.64], [-11.44, -8.66, 21.45], [-2.62, -7.63, 21.37], [-13.79, -9.42, 21.25], [-13.5, -4.69, 21.12], [-11.64, -10.67, 20.29], [-10.6, -6.85, 20.09], [-12.94, -6.63, 19.36], [-14.76, -8.09, 19.07], [-13.35, -9.89, 18.98], [-10.75, -8.82, 18.96], [-13.63, -4.47, 18.91], [-2.97, -5.89, 18.52], [-11.47, -5.48, 18.06], [-12.52, -8.17, 17.73], [-11.82, -1.6, 29.05], [-13.51, -3.15, 28.9], [-14.05, -11.13, 28.88], [-9.48, -4.04, 28.87], [-16.35, -11.96, 28.63], [-7.84, -0.83, 28.5], [-10.06, -0.61, 27.78], [-11.12, -3.12, 27.48], [-0.92, -2.79, 26.71], [-8.97, -4.33, 26.55], [-15.98, -12.41, 26.4], [-13.42, -11.38, 26.37], [-7.88, -0.63, 26.15], [-9.68, -2.15, 26.02], [-11.98, -1.87, 25.25], [-13.06, -4.38, 25.0], [-9.09, -4.09, 24.28], [-12.98, -11.87, 24.08], [-1.17, -1.13, 23.92], [-11.15, -0.11, 23.89], [-9.79, -1.9, 23.73], [-11.59, -3.42, 23.53], [-1.35, -3.13, 22.83], [-4.53, -11.9, 22.54], [-13.1, -11.6, 21.79], [-10.73, -0.57, 21.61], [-9.33, -2.35, 21.44], [-0.54, -1.37, 21.42], [-11.68, -3.14, 21.26], [-15.64, -10.92, 21.04], [-9.51, -4.36, 20.37], [-8.48, -0.63, 20.11], [-10.84, -0.25, 19.32], [-12.66, -1.82, 19.16], [-11.14, -3.52, 19.0], [-8.61, -2.54, 18.84], [-15.7, -10.67, 18.76], [-4.91, -12.25, 18.6], [-13.4, -11.93, 18.01], [-10.39, -1.76, 17.78]], "largest_force_eV_per_A": 0.02}, "notes_on_the_results": {"warnings": ["The joined cell has rearranged, moving an atom of Mg in SrMg by 2.5 Å, and another search could end elsewhere.", "Alone, the slab of SrMg has rearranged, moving an atom of Mg by 1.4 Å. Its bare levels are that slab's, and the work is measured against it.", "In the joined cell, through much of the slab of SrMg, some distances between neighbours have changed by about 0.7 Å beyond any strain, so it may no longer have the structure that is named."]}, "run_times": ["structure search with the learned potential PET-MAD and D3 (214 atoms): 560 s on 16 vCPUs (AMD EPYC).", "r²SCAN+rVV10 relaxation of a slab in our DFT code, 4 runs (160 to 214 atoms): 261 to 813 s each on 16 vCPUs (AMD EPYC).", "r²SCAN+rVV10 single point of a slab in our DFT code (214 atoms): 406 s on 60 vCPUs (Intel Xeon).", "r²SCAN+rVV10 relaxation of a slab in our DFT code, 3 runs (54 to 214 atoms): 178 to 3,165 s each on 16 vCPUs (AMD EPYC).", "r²SCAN+rVV10 single point of a slab in our DFT code (54 atoms): 219 s on 16 vCPUs (AMD EPYC).", "r²SCAN+rVV10 single point of a slab in our DFT code, 3 runs (160 atoms): 304 to 457 s each on 16 vCPUs (AMD EPYC, Intel Xeon).", "r²SCAN+rVV10 single point of a slab in our DFT code, 2 runs (214 atoms): 1,589 to 3,273 s each on 60 vCPUs (AMD EPYC, Intel Xeon)."]}